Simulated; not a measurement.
{"formula": "Rb2GeF6", "space_group": "P6_3mc", "property": "relaxed structure and formation energy", "method": {"name": "r²SCAN", "program": "dft", "known_error": "On oxides and halides in our tests, it missed measured formation enthalpies by 0.07 eV per atom and volumes by 1% on average. Its competing phases and elements may have used one too. Put on one zero, their energies agreed within 0.13 meV per atom in nine of ten, but about one magnetic run in fifty ended in another state."}, "notes": ["The hull is built from a list of measured and predicted phases of these elements, in the same method. Most of those were relaxed by a learned potential and then loosely by DFT, which in a few left the potential's cell as it was.", "A label such as Rb1 counts that element's sites, in the structure's order.", "The formation energy is relative to bcc Rb, diamond Ge and F₂ molecules.", "The gap of a halide in r²SCAN is typically 25 to 35% too narrow, by our tests."], "structure": {"cell": {"a": 5.928, "c": 9.618}, "sites": [["Rb", "2a", 0, 0, 0], ["Rb", "2b", "1/3", "2/3", 0.2228], ["Ge", "2b", "1/3", "2/3", 0.8402], ["F", "6c", 0.1873, 0.8127, 0.7358], ["F", "6c", 0.4762, 0.5238, 0.9503]], "relaxed_in": "r²SCAN", "before_relaxation": {"source": "a measured one from the Crystallography Open Database", "space_group": "P6_3mc", "cell": {"a": 5.94, "c": 9.63}, "sites": [["Rb", "2a", 0, 0, 0], ["Rb", "2b", "1/3", "2/3", 0.22], ["Ge", "2b", "1/3", "2/3", 0.86], ["F", "6c", 0.18, 0.82, 0.76], ["F", "6c", 0.49, 0.51, 0.96]]}}, "values": {"formation_energy_eV_per_atom": -3.003, "energy_above_hull_meV_per_atom": 0, "cohesive_energy_eV_per_atom": 4.19, "band_gap_eV": 7.29, "gap_is_direct": true, "least_direct_gap_eV": 7.29, "density_g_per_cm3": 4.06, "volume_Å3_per_atom": 16.26, "magnetic_order": "none", "dimensions_of_bonding": 3, "is_polar": true, "nearest_neighbours_Å": {"Ge–F": 1.8, "Rb–F": 2.94}, "neighbours": {"Rb1": "12 F (3 at 2.97, 6 at 3.01 and 3 at 3.19 Å) [RbF₁₂ cuboctahedron]", "Rb2": "12 F (3 at 2.94, 6 at 2.97 and 3 at 3.00 Å) [RbF₁₂ anticuboctahedron]", "Ge": "6 F (3 at 1.80 and 3 at 1.81 Å) [GeF₆ octahedron]", "F1": "1 Ge at 1.80 Å and 4 Rb (3 at 2.97 and 1 at 3.19 Å)", "F2": "1 Ge at 1.81 Å and 4 Rb (1 at 2.94, 1 at 3.00 and 2 at 3.01 Å)"}, "shortest_distances_of_other_pairs_Å": {"Rb–Ge": 3.6}, "lowest_mixture_of_other_formulas": [{"formula": "Rb3GeF7", "space_group": "P4/mbm", "share_of_atoms": 0.611, "formation_energy_eV_per_atom": -2.981, "structure_is_from": "the Materials Project"}, {"formula": "RbGeF5", "space_group": "Pmc2_1", "share_of_atoms": 0.389, "formation_energy_eV_per_atom": -2.874, "structure_is_by_analogy": true}], "energy_above_that_mixture_meV_per_atom": -63}, "measured": ["Measured at an unlisted temperature: a = 5.940 Å and c = 9.630 Å (Bode and Brockmann, Zeitschrift für anorganische und allgemeine Chemie 269, 173, 1952; COD 1534285). The relaxed volume is 0.5% smaller. In the measured cell, the relaxed fractional coordinates put every atom within 0.16 Å of its measured place. One Rb atom's nearest Ge in the measured crystal lies at 3.47 Å, and in the relaxed one those two lie 3.68 Å apart. Either the calculation or the measurement may be at fault, since published coordinates are often much less sure than the cell.", "Measured: volume 16.35 Å³/atom (diffraction)."], "notes_on_the_results": {"notes": ["DFT reaches this structure both by itself and after a learned potential has taken the relaxation's first steps. No distortion of lower symmetry was looked for, except any that an order of spins or orbitals brings, so the crystal may be unstable against one.", "Another structure of this formula, a measured one (COD 4124692) in space group P-3m1, lies 1 meV per atom below the crystal, which counts as a tie, and its volume is about 4% smaller.", "The relaxed crystal is itself among the listed phases, one from the Materials Project, and the Materials Project or the COD lists a sample in its space group.", "No moments survive from a start with parallel spins.", "The band gap is direct, at Γ."]}, "run_times": {"relaxation_and_ground_state": ["r²SCAN single point, 3 runs (18 atoms): from 12 s to 19 s (both of those: 48 k-points, spin-polarised) on 4 vCPUs (AMD EPYC), summing to 49 s.", "r²SCAN relaxation, 2 runs (18 atoms, 5 steps): 12 s (32 k-points) and 14 s (48 k-points) on 4 vCPUs (AMD EPYC).", "r²SCAN single point with band energies (18 atoms, 48 k-points, bands at 48 k-points): 12 s on 16 vCPUs (AMD EPYC).", "r²SCAN single point with band energies (18 atoms, 48 k-points, bands at 3 k-points): 15 s on 4 vCPUs (AMD EPYC).", "Together these used 9.2 vCPU-minutes."]}}